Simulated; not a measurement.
{"formula": "GeHTe", "space_group": "P-1", "property": "Bader charges", "method": {"name": "r²SCAN+rVV10, with Bader's analysis of the density", "program": "our DFT code", "known_error": "In our tests on over 100 crystals, our DFT code's and VASP's mean charges of an element differed by 0.01 e in the median, and by about 0.3 e at most, in perchlorates, where our DFT code's match a calculation with all the electrons."}, "notes": ["A Bader charge is not an oxidation state: in a salt it's usually smaller, and in an alloy it also counts how the atoms share the space.", "Our own script averages the atoms' charges, and gives any maximum of the density on a bond between two like atoms of a non-metal or metalloid to those atoms.", "The values leave out spin–orbit coupling."], "caution": "The crystal's structure or ground state is in some doubt; see the notes after the results.", "values": {"mean_charges_e": {"Ge": 0.36, "H": -0.02, "Te": -0.34}, "mean_basin_volumes_Å3": {"Ge": 20.7, "H": 9.3, "Te": 40.8}}, "structure": {"cell": {"a": 4.006, "b": 4.597, "c": 7.936, "alpha": 90.95, "beta": 75.88, "gamma": 89.91}, "sites": [["Ge", "2i", 0.2175, 0.3166, 0.0661], ["H", "2i", 0.0338, 0.4371, 0.5204], ["Te", "2i", 0.3615, -0.0082, 0.7687]], "relaxed_in": "r²SCAN+rVV10", "starting_structure": "a calculated one from the Alexandria database"}, "ground_state": {"method": "r²SCAN+rVV10", "program": "our DFT code", "energy_above_hull_meV_per_atom": 63, "magnetic_order": "none"}, "notes_on_the_results": {"notes": ["The remaining notes are on the crystal's structure and ground state.", "In r²SCAN+rVV10, a gap as narrow as this crystal's is often half the real one, or less."]}, "run_times": {"this_property": ["Our DFT code, r²SCAN+rVV10 single point with Bader charges (6 atoms, 256 k-points): 8 s on 16 vCPUs (Intel Xeon)."]}}